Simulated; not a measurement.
{"formula": "Y6WO12", "space_group": "R-3", "property": "shifts of the vibrations at Γ with pressure", "method": {"name": "harmonic modes at Γ, from force constants by perturbation theory in r²SCAN, in cells with 2% less and more volume, with the shape and atoms relaxed", "program": "The DFT code, with our own scripts for the modes and their slopes", "known_error": "In our tests on 14 insulators without moments, half of 62 measured slopes, all under 10 cm⁻¹ per GPa, were met within 0.4, and nine in ten within 1.1."}, "notes": ["A Grüneisen parameter is −d ln ν/d ln V, and a slope is that times the frequency over the bulk modulus, both at zero pressure and 0 K.", "In our tests, two codes' Grüneisen parameters differed by up to 0.15 for lines above 170 cm⁻¹, and mostly by up to 0.4 for those from 90 to 150, and none under 90 was compared. For a line near 90 cm⁻¹ that pressure softens fast, they were −5.9 and −4.4.", "Polar modes are taken at their transverse frequencies.", "The values leave out spin–orbit coupling.", "The remaining notes are on the crystal's structure and ground state.", "In a wide-gap oxide of Ti, V, Nb, Ta, Mo or W, the gap in r²SCAN is typically 0 to 15% below the measured edge of absorption, by our tests."], "values": {"highest_mode_slope_cm-1_per_GPa": 4.6, "highest_mode_gruneisen_parameter": 0.89, "least_gruneisen_parameter_of_modes_from_50_cm-1": 0.77, "modes": [{"frequency_cm-1": 113, "symmetry": "Eg", "allowed_in": "Raman", "gruneisen_parameter": 1.9, "slope_cm-1_per_GPa": 1.4, "kinetic_energy_and_motion": "Y 89%"}, {"frequency_cm-1": 124, "symmetry": "Au", "allowed_in": "infrared", "gruneisen_parameter": 2.1, "slope_cm-1_per_GPa": 1.7, "kinetic_energy_and_motion": "Y 81%"}, {"frequency_cm-1": 124, "symmetry": "Eu", "allowed_in": "infrared", "gruneisen_parameter": 3.1, "slope_cm-1_per_GPa": 2.5, "kinetic_energy_and_motion": "Y 51%, W 28%, O 21%"}, {"frequency_cm-1": 149, "symmetry": "Ag", "allowed_in": "Raman", "gruneisen_parameter": 2.3, "slope_cm-1_per_GPa": 2.2, "kinetic_energy_and_motion": "Y 90%"}, {"frequency_cm-1": 155, "symmetry": "Eu", "allowed_in": "infrared", "gruneisen_parameter": 2.2, "slope_cm-1_per_GPa": 2.2, "kinetic_energy_and_motion": "Y 57%, O 31%"}, {"frequency_cm-1": 163, "symmetry": "Au", "allowed_in": "infrared", "gruneisen_parameter": 1.6, "slope_cm-1_per_GPa": 1.7, "kinetic_energy_and_motion": "W 52%, Y 41%"}, {"frequency_cm-1": 165, "symmetry": "Eg", "allowed_in": "Raman", "gruneisen_parameter": 2.1, "slope_cm-1_per_GPa": 2.2, "kinetic_energy_and_motion": "Y 92%"}, {"frequency_cm-1": 169, "symmetry": "Ag", "allowed_in": "Raman", "gruneisen_parameter": 1.5, "slope_cm-1_per_GPa": 1.6, "kinetic_energy_and_motion": "Y 89%"}, {"frequency_cm-1": 206, "symmetry": "Ag", "allowed_in": "Raman", "gruneisen_parameter": 1.71, "slope_cm-1_per_GPa": 2.3, "kinetic_energy_and_motion": "Y 64%, O 36%"}, {"frequency_cm-1": 213, "symmetry": "Eu", "allowed_in": "infrared", "gruneisen_parameter": 1.58, "slope_cm-1_per_GPa": 2.2, "kinetic_energy_and_motion": "Y 75%, O 16%"}, {"frequency_cm-1": 213, "symmetry": "Eg", "allowed_in": "Raman", "gruneisen_parameter": 2.21, "slope_cm-1_per_GPa": 3.0, "kinetic_energy_and_motion": "O 78%, Y 22%; turns WO₆ groups"}, {"frequency_cm-1": 249, "symmetry": "Au", "allowed_in": "infrared", "gruneisen_parameter": 1.23, "slope_cm-1_per_GPa": 2.0, "kinetic_energy_and_motion": "Y 77%, O 23%"}, {"frequency_cm-1": 250, "symmetry": "Eu", "allowed_in": "infrared", "gruneisen_parameter": 1.61, "slope_cm-1_per_GPa": 2.6, "kinetic_energy_and_motion": "O 74%, Y 18%; bends WO₆ groups"}, {"frequency_cm-1": 265, "symmetry": "Au", "allowed_in": "infrared", "gruneisen_parameter": 1.39, "slope_cm-1_per_GPa": 2.4, "kinetic_energy_and_motion": "O 81%, Y 18%; bends WO₆ groups"}, {"frequency_cm-1": 268, "symmetry": "Ag", "allowed_in": "Raman", "gruneisen_parameter": 1.32, "slope_cm-1_per_GPa": 2.3, "kinetic_energy_and_motion": "Y 51%, O 49%"}, {"frequency_cm-1": 289, "symmetry": "Eg", "allowed_in": "Raman", "gruneisen_parameter": 1.25, "slope_cm-1_per_GPa": 2.3, "kinetic_energy_and_motion": "Y 74%, O 26%"}, {"frequency_cm-1": 321, "symmetry": "Au", "allowed_in": "infrared", "gruneisen_parameter": 1.78, "slope_cm-1_per_GPa": 3.6, "kinetic_energy_and_motion": "O 85%; stretches Y–O"}, {"frequency_cm-1": 327, "symmetry": "Eu", "allowed_in": "infrared", "gruneisen_parameter": 1.33, "slope_cm-1_per_GPa": 2.8, "kinetic_energy_and_motion": "O 66%, Y 22%"}, {"frequency_cm-1": 344, "symmetry": "Eg", "allowed_in": "Raman", "gruneisen_parameter": 1.31, "slope_cm-1_per_GPa": 2.9, "kinetic_energy_and_motion": "O 91%; stretches Y–O"}, {"frequency_cm-1": 353, "symmetry": "Ag", "allowed_in": "Raman", "gruneisen_parameter": 1.19, "slope_cm-1_per_GPa": 2.7, "kinetic_energy_and_motion": "O 100%; stretches Y–O"}, {"frequency_cm-1": 360, "symmetry": "Eu", "allowed_in": "infrared", "gruneisen_parameter": 1.29, "slope_cm-1_per_GPa": 3.0, "kinetic_energy_and_motion": "O 88%; stretches Y–O"}, {"frequency_cm-1": 389, "symmetry": "Au", "allowed_in": "infrared", "gruneisen_parameter": 0.96, "slope_cm-1_per_GPa": 2.4, "kinetic_energy_and_motion": "O 95%; stretches Y–O"}, {"frequency_cm-1": 391, "symmetry": "Eg", "allowed_in": "Raman", "gruneisen_parameter": 1.58, "slope_cm-1_per_GPa": 4.0, "kinetic_energy_and_motion": "O 89%; stretches Y–O"}, {"frequency_cm-1": 399, "symmetry": "Au", "allowed_in": "infrared", "gruneisen_parameter": 1.67, "slope_cm-1_per_GPa": 4.3, "kinetic_energy_and_motion": "O 88%; stretches Y–O"}, {"frequency_cm-1": 419, "symmetry": "Ag", "allowed_in": "Raman", "gruneisen_parameter": 0.87, "slope_cm-1_per_GPa": 2.3, "kinetic_energy_and_motion": "O 99%; bends WO₆ groups"}, {"frequency_cm-1": 427, "symmetry": "Eu", "allowed_in": "infrared", "gruneisen_parameter": 1.37, "slope_cm-1_per_GPa": 3.7, "kinetic_energy_and_motion": "O 88%; stretches Y–O"}, {"frequency_cm-1": 442, "symmetry": "Eg", "allowed_in": "Raman", "gruneisen_parameter": 0.77, "slope_cm-1_per_GPa": 2.2, "kinetic_energy_and_motion": "O 98%; bends WO₆ groups"}, {"frequency_cm-1": 463, "symmetry": "Ag", "allowed_in": "Raman", "gruneisen_parameter": 1.49, "slope_cm-1_per_GPa": 4.4, "kinetic_energy_and_motion": "O 98%; stretches Y–O"}, {"frequency_cm-1": 491, "symmetry": "Au", "allowed_in": "infrared", "gruneisen_parameter": 1.52, "slope_cm-1_per_GPa": 4.8, "kinetic_energy_and_motion": "O 98%; stretches Y–O"}, {"frequency_cm-1": 535, "symmetry": "Ag", "allowed_in": "Raman", "gruneisen_parameter": 1.33, "slope_cm-1_per_GPa": 4.6, "kinetic_energy_and_motion": "O 98%; stretches Y–O"}, {"frequency_cm-1": 542, "symmetry": "Eu", "allowed_in": "infrared", "gruneisen_parameter": 1.33, "slope_cm-1_per_GPa": 4.6, "kinetic_energy_and_motion": "O 98%; stretches Y–O"}, {"frequency_cm-1": 575, "symmetry": "Au", "allowed_in": "infrared", "gruneisen_parameter": 0.99, "slope_cm-1_per_GPa": 3.6, "kinetic_energy_and_motion": "O 97%; stretches Y–O"}, {"frequency_cm-1": 579, "symmetry": "Eg", "allowed_in": "Raman", "gruneisen_parameter": 1.47, "slope_cm-1_per_GPa": 5.5, "kinetic_energy_and_motion": "O 100%; stretches Y–O"}, {"frequency_cm-1": 584, "symmetry": "Eu", "allowed_in": "infrared", "gruneisen_parameter": 1.16, "slope_cm-1_per_GPa": 4.3, "kinetic_energy_and_motion": "O 98%; stretches Y–O"}, {"frequency_cm-1": 654, "symmetry": "Eg", "allowed_in": "Raman", "gruneisen_parameter": 1.15, "slope_cm-1_per_GPa": 4.8, "kinetic_energy_and_motion": "O 98%; stretches Y–O"}, {"frequency_cm-1": 797, "symmetry": "Ag", "allowed_in": "Raman", "gruneisen_parameter": 0.89, "slope_cm-1_per_GPa": 4.6, "kinetic_energy_and_motion": "O 100%; stretches W–O symmetrically"}], "bulk_modulus_GPa": 156, "percent_change_of_axes_for_1_percent_of_volume": {"a": 0.34, "c": 0.33}}, "structure": {"cell": {"a": 9.762, "c": 9.323}, "sites": [["Y", "18f", 0.0419, 0.2546, 0.6439], ["W", "3a", 0, 0, 0], ["O", "18f", 0.0318, 0.2234, 0.4002], ["O", "18f", 0.0377, 0.1825, 0.8878]], "relaxed_in": "r²SCAN", "starting_structure": "a measured one from the Crystallography Open Database"}, "ground_state": {"method": "r²SCAN", "program": "dft", "energy_above_hull_meV_per_atom": 0, "magnetic_order": "none"}, "notes_on_the_results": {"notes": ["A separate calculation of its harmonic spectrum, by frozen waves, found no imaginary mode at its own wavevectors."]}, "run_times": {"this_property": ["r²SCAN relaxation in a fixed cell, 5 runs (19 atoms, 160 k-points): from 12 s (3 steps) to 39 s (6 steps) on 16 vCPUs, summing to 1.7 min.", "r²SCAN DFPT Γ-point phonons with their ground state, 3 runs (19 atoms, 54 k-points): 2.2 to 7.4 min each on 16 vCPUs, summing to 12 min.", "Together these used 3.6 vCPU-hours."]}}